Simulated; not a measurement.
{"formula": "Cd4BeSe5", "space_group": "I-4", "property": "effective masses", "method": {"name": "r²SCAN+rVV10 without spin–orbit coupling or phonons, as the bare bands' conductivity masses, averaged over each edge's carriers at 300 K", "program": "The DFT code and BoltzTraP2 26.3.1", "known_error": "In our tests against HSE06 with spin–orbit coupling, r²SCAN's mean masses were 8% off for the electrons of 12 semiconductors and 13% off for the holes of nine, which were mostly too light."}, "notes": ["A carrier's mass is the harmonic mean over directions.", "The distance to the next band is the least at one k-point, among the states within 0.1 eV of the edge.", "Spin–orbit coupling splits a degenerate valence top, and can make the holes' density-of-states mass lighter.", "The remaining notes are on the crystal's structure and ground state.", "The gap in r²SCAN+rVV10 is typically 20 to 30% too narrow, by our tests."], "structure": {"cell": {"a": 9.295, "c": 5.925}, "sites": [["Cd", "8g", 0.1037, 0.2904, 0.4998], ["Be", "2a", 0, 0, 0], ["Se", "2c", 0, 0.5, 0.25], ["Se", "8g", 0.085, 0.8199, 0.7842]], "relaxed_in": "r²SCAN+rVV10", "starting_structure": "a calculated one, made by putting other elements into a structure from the Materials Project or the Crystallography Open Database and relaxing it with the learned potential PET-OMat"}, "values": {"electron_mass_mₑ": 0.14, "electron_masses_by_direction_mₑ": {"in the ab plane": 0.14, "along c": 0.13}, "electron_density_of_states_mass_mₑ": 0.13, "effective_density_of_conduction_states_at_300_K_per_cm3": 1.2e+18, "conduction_bottom_at": "Γ", "distance_to_the_next_conduction_band_eV": 2.95, "hole_mass_mₑ": 0.81, "hole_masses_by_direction_mₑ": {"in the ab plane": 0.79, "along c": 0.87}, "hole_density_of_states_mass_mₑ": 2.0, "effective_density_of_valence_states_at_300_K_per_cm3": 7.1e+19, "valence_top_at": "Γ", "distance_to_the_next_valence_band_eV": 0.0}, "ground_state": {"method": "r²SCAN+rVV10", "program": "dft", "energy_above_hull_meV_per_atom": 15, "magnetic_order": "none"}, "notes_on_the_results": {"notes": ["Two bands meet at the valence top."]}, "run_times": {"this_property": ["r²SCAN+rVV10 single point with band energies (10 atoms, 32 k-points, bands at 42 k-points): 26 s on 4 vCPUs (AMD EPYC).", "r²SCAN+rVV10 single point with band energies, 5 runs (10 atoms, 32 k-points): from 24 s (bands at 320 k-points) to 38 s (bands at 263 k-points) on 16 vCPUs, summing to 2.6 min.", "BoltzTraP2, band interpolation and Boltzmann transport (10 atoms, 4 bands, 770 irreducible k-points): 26 s on 4 vCPUs (AMD EPYC).", "Together these used 46 vCPU-minutes."]}}